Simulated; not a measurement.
{"formula": "TiSi2O6", "space_group": "C2/c", "property": "point defect", "of": {"defect": "N on O's site", "site": ["O", "8f", 0.1166, 0.0697, 0.6332]}, "method": {"name": "r²SCAN supercell at one k-point, searched from several starting structures in PBEsol, relaxed in VASP, given its energies by single points in our DFT code, corrected for its size, and set against HSE06's band edges", "program": "VASP 6.6.1 for the supercells' structures, with our DFT code for their energies, our DFT code for the band edges and the permittivity, and pydefect 0.10.1 for the correction", "known_error": "Twenty-four acceptors' levels were 0.26 eV from measured ones on average, and mostly too deep; formation energies were 0.5 eV off for Schottky and Frenkel pairs, nearly all in halides, and a like calculation of neutral oxygen vacancies was 0.8 eV off. All those tests but the oxygen vacancies' had VASP's energies for the supercells, and not our DFT code's. The cells weren't relaxed again in our DFT code, which would usually change the energies only slightly. A capture's relaxation and emission peak are more sensitive to that."}, "notes": ["The remaining notes are on the crystal's structure and ground state.", "In a wide-gap oxide of Ti, V, Nb, Ta, Mo or W, the gap in r²SCAN is typically 0 to 15% below the measured edge of absorption, by our tests."], "structure": {"cell": {"a": 9.615, "b": 8.729, "c": 5.312, "beta": 109.93}, "sites": [["Ti", "4e", 0, 0.1083, 0.25], ["Si", "8f", 0.2017, 0.4164, 0.2499], ["O", "8f", 0.1166, 0.0697, 0.6332], ["O", "8f", 0.1397, 0.2422, 0.2226], ["O", "8f", 0.1419, 0.4931, 0.9574]], "relaxed_in": "r²SCAN", "starting_structure": "a calculated one from the Materials Project"}, "values": {"host_band_gap_eV": 5.21, "stable_charges": [3, 2, 0, -1], "further_charges_may_be_stable": true, "transition_levels": [{"charges": "+3/+2", "above_valence_band_eV": null, "below_conduction_band_eV": null}, {"charges": "+2/0", "above_valence_band_eV": 1.58, "below_conduction_band_eV": 3.63}, {"charges": "0/-1", "above_valence_band_eV": 2.41, "below_conduction_band_eV": 2.8}], "formation_energy_with_fermi_level_at_valence_band_top_eV": {"+3": null, "+2": null, "+1": null, "0": 2.6, "-1": 5.02}, "formation_energy_with_fermi_level_in_mid_gap_eV": 2.41, "growth_for_these_energies": {"favours_the_defect": "most", "chemical_potentials_from_elements_at_0_K_eV": {"N": -1.03, "O": -3.56}, "in_equilibrium_with": ["the phases into which the crystal would decompose, in its place", "N₂ gas at 1000 K and 1 bar", "solid TiO₂ from the Materials Project", "solid TiN from the Materials Project"]}, "unpaired_electrons": {"+3": null, "+2": null, "0": 1, "-1": 0}, "capture_of_a_carrier": {"charge_before": 0, "captures": "electron", "zero_phonon_line_eV": 2.8, "relaxation_energy_eV": null, "mean_phonon_energy_meV": null, "huang_rhys_factor": null, "classical_barrier_to_nonradiative_capture_eV": null, "emission_peak_if_radiative_eV": null, "emission_width_at_300_K_eV": null}}, "ground_state": {"method": "r²SCAN", "program": "our DFT code", "energy_above_hull_meV_per_atom": 24, "magnetic_order": "none"}, "notes_on_the_results": {"notes": ["Charges from +3 to −1 were calculated, in a supercell of 72 atoms whose images lie 9.6 Å apart. There, at one mean-value k-point, away from Γ, VASP relaxed 20 defect structures with PBEsol, and then, with r²SCAN, the best at each charge that the defect held. A relaxation stops, often at its first step in the second functional, once it is predicted to gain under 4 meV more in the first or 8 meV in the second, and that gain is counted. One that runs out of steps may have up to 50 meV left. The size correction (after Kumagai and Oba) uses a static permittivity of 7.9 to 10.0 by axis. Of three sites it is on the one that is lowest at a charge of −1, by 0.35 and 0.97 eV in PBEsol. Its other charges were started only there, and on another site its levels may differ.", "Aligned by the mean electrostatic potential, HSE06's valence-band top lies 0.80 eV below r²SCAN's, and its conduction-band bottom 0.57 eV above r²SCAN's, whose gap is 3.85 eV with the supercell's settings. Unless it is said below, a deep level stays put while those edges move, so its depth changes by that edge's shift.", "The formation energies and levels are from single points in our DFT code with r²SCAN, at the same k-point, on the structures that VASP relaxed: the perfect cell's and the defect's at charges of +3, +2, +1, 0 and −1. The elements' energies are our DFT code's too, as the chemical potentials are. The structures, the spins, the orbitals that decide which states count and the relaxation that follows a capture are VASP's. So are r²SCAN's own gap and band edges above, and the energy by which the perfect crystal traps a carrier, which therefore compares only roughly with the energies here.", "The level (+2/0) takes more than one electron at once, but a charge between may be stable, so a negative U isn't shown.", "At a charge of −1, it has 1 Si at 1.69 Å and 2 Ti at 1.89 to 1.98 Å, where O had 1 Si at 1.65 Å and 2 Ti at 1.99 to 2.13 Å. At a charge of 0, with one unpaired electron and 73% of the atoms' spin on one N, it has 1 Si at 1.73 Å and 2 Ti at 2.03 to 2.10 Å, where O had 1 Si at 1.65 Å and 2 Ti at 1.99 to 2.13 Å. At a charge of +2, with one unpaired electron and 91% of the atoms' spin on one N and one O, it has 1 O at 1.38 Å and 2 Ti at 1.97 to 1.99 Å, where O had 1 Si at 1.65 Å and 2 Ti at 1.99 to 2.13 Å (of which 1 Si is now 3.34 Å away), and lies 0.7 Å off the site, and 2 Si atoms have moved 1.1 Å away from the defect's site. At a charge of +3, it has 1 O at 1.25 Å and 2 Ti at 2.05 Å, where O had 1 Si at 1.65 Å and 2 Ti at 1.99 to 2.13 Å (of which 1 Si is now 3.67 Å away), and lies 1.1 Å off the site, and 2 Si atoms have moved 1.1 Å away from the defect's site.", "These energies put the crystal 24 meV per atom above its competing phases of other formulas, which is within the functional's error, so it is taken as level with them, which narrows the chemical potentials' range or fixes them.", "At a charge of 0 the defect can capture an electron from the conduction-band bottom, which frees 2.80 eV. The energy that the atoms then give to phonons is too sensitive to the small forces that were left on the initial structure, so it isn't given, and nor is what follows from it. Any error in HSE06's gap passes into these energies. The electron is taken from its band's edge, though by this method it first traps itself in this crystal, by 0.75 eV, which would lower the zero-phonon line by as much.", "N₂ and O₂ are taken as no richer than at 1000 K and 1 bar, and all else is at 0 K. With the Fermi level near enough to the valence-band top, or less than 0.20 eV below the conduction-band bottom, its energy may be below zero, and if so it would form until it had pushed the Fermi level back.", "The size correction reaches 1.8 eV, so the energy at a charge of +3 is less sure. No charge more positive than +3 was calculated, though it may reach one, so a level may be missing, and the formation energy too high. Only the nearest neighbours are listed, so longer bonds may be left out. In such a compound of Ti, HSE06's gap may be too wide as well as too narrow, and the levels' depths err with it. The edges' error also passes into the formation energies of charged states, and of those with a shallow or localised carrier.", "At one or more charges, the potentials at the distant atoms, on which the correction for the supercell's size is aligned, disagree among themselves. So that correction is unusually uncertain there, and the values that it's likeliest to spoil aren't given.", "With two or more holes, this defect may have a lower structure than the search found, since the atoms around it can then bond or move in more ways than were tried. So the values that this is likeliest to change aren't given, and the others are for the structures that were found."]}, "run_times": {"this_property": ["Our DFT code, r²SCAN single point (18 atoms, 48 k-points): 3 s on 16 vCPUs (AMD EPYC).", "Our DFT code, HSE06 single point with band energies (18 atoms, 30 k-points, bands at 3 k-points): 72 s on 16 vCPUs (Intel Xeon).", "Our DFT code, r²SCAN single point with band energies (18 atoms, 96 k-points, bands at 4 k-points): 2 s on one H100 GPU.", "Our DFT code, r²SCAN DFPT Γ-point phonons, permittivity and Born charges with their ground state (18 atoms, 48 k-points, further k-points of its own for the field's response): 4 s on one H100 GPU.", "pydefect, finite-size charge corrections, 24 runs: 2 to 4 s each on 4 vCPUs (AMD EPYC), summing to 65 s.", "Our DFT code, r²SCAN single point, 6 runs (72 atoms, 1 k-point): from 18 s to 40 s (spin-polarised, charged cell) on 4 vCPUs (Intel Xeon), summing to 2.8 min.", "Its runs, timed or not, include those on the perfect crystal, and any on an element, but not those behind its hull of competing phases."]}}